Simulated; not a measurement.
{"formula": "LaAgNb2O7", "space_group": "I-4m2", "property": "piezoelectric response", "method": {"name": "r²SCAN, from the Berry phases and stresses of strained cells, the Born charges and the vibrations at Γ, at 0 K", "program": "dft", "known_error": "In our tests of r²SCAN on three crystals like wurtzite, d₃₃ was 2 to 20% from the measured one, and a soft crystal's coefficients, or those whose electrons' and atoms' parts largely cancel, can be much further off."}, "notes": ["The coefficients are the independent ones of one domain, in Voigt's notation, with x along a and y in the plane of a and b. e is for a held strain, and d for a free crystal. Both change sign in the inverted crystal.", "The remaining notes are on the crystal's structure and ground state.", "r²SCAN puts Cu's and Ag's filled d levels too high, so such a compound's gap is typically 0.8 to 1.5 eV too narrow, and can close."], "caution": "Some of these results are doubtful; see the notes after them.", "structure": {"cell": {"a": 3.888, "c": 21.438}, "sites": [["Ag", "2a", 0, 0, 0], ["La", "2c", 0, 0.5, 0.25], ["Nb", "4f", 0, 0.5, 0.6441], ["O", "2d", 0, 0.5, 0.75], ["O", "4e", 0, 0, 0.1633], ["O", "4e", 0, 0, 0.3354], ["O", "4f", 0, 0.5, 0.5609]], "relaxed_in": "r²SCAN", "starting_structure": "a calculated one from the Materials Project"}, "values": {"largest_longitudinal_e_C_per_m2": 0.55, "largest_longitudinal_d_pC_per_N": null, "largest_shear_d_pC_per_N": null, "size_of_hydrostatic_d_pC_per_N": 0.0, "largest_longitudinal_g_mV_m_per_N": null, "largest_thickness_coupling_k2_percent": 0.4, "largest_shear_thickness_coupling_k2_percent": null, "largest_clamped_film_e31f_C_per_m2": null, "largest_harvesting_figure_GPa": null, "e_C_per_m2": {"e15": 0.62, "e31": 0.2}, "d_pC_per_N": null, "elastic_constants_GPa": {"C11": 272, "C12": 36.0, "C13": 77.6, "C33": 118, "C44": 6.5, "C66": 61.4}}, "ground_state": {"method": "r²SCAN", "program": "dft", "energy_above_hull_meV_per_atom": 54, "magnetic_order": "none"}, "notes_on_the_results": {"notes": ["Strain coefficients, for a free crystal, as calculated but too unsure to count: d₁₅ = 95.3 and d₃₁ = 0.8 pC/N.", "The longitudinal e is largest in size along (x, y, z) = (0.82, 0.00, 0.58), at +0.55 C/m². Of that, −0.11 comes from the electrons with the atoms held, and +0.66 from the atoms' shifts, to which the vibration at 68 cm⁻¹ (44% La, 32% O and 17% Nb, by kinetic energy) gives +1.73.", "A plate's most nearly longitudinal thickness vibration has a coupling k² of up to 0.4%, with the plate's normal along (x, y, z) = (0.60, 0.00, 0.80). Along it, the static permittivity with the cell held is 43.6, and the stiffness against stretching is 125 GPa. A shear thickness vibration's k² is too unsure to count as a result, since a small error in the forces would change it by more than a quarter.", "A clamped film's transverse coefficient e₃₁,f is too unsure to count as a result, since a small error in the forces would change it by more than a quarter.", "The strain coefficients d are too unsure to count one by one, since together they would change by more than a quarter with C₁₁, C₂₂, … C₆₆ each 1 GPa stiffer and the vibrations stiffer by their likely error. Most of that change comes from the vibrations, the lowest of which is at 43 cm⁻¹. So stiffened, the largest longitudinal d would be 14.5 pC/N, a plate's largest voltage coefficient g would be 29.3 mV m/N and the largest shear coefficient would be 36.8 pC/N. The crystal isn't polar, so an equal pressure on all sides gives no polarisation.", "Those oversensitive figures came out as follows: the shear k² 6.4%, e₃₁,f 1.27 C/m², e₃₁,f²/ε 2.0 GPa, the largest longitudinal d 37.0 pC/N, a plate's largest g 67.7 mV m/N and the largest shear coefficient 95.3 pC/N."]}, "run_times": {"this_property": ["r²SCAN DFPT Γ-point phonons, permittivity and Born charges with their ground state (11 atoms, 100 k-points, further k-points of its own for the field's response): 2.6 min on 4 vCPUs (Intel Xeon Platinum 8488C).", "r²SCAN DFPT Γ-point phonons with their ground state (11 atoms, 400 k-points): 5 s on one H100 GPU.", "r²SCAN single point with Berry-phase polarisation (11 atoms, 9×9×9 k-mesh): 48 s on 4 vCPUs (Intel Xeon).", "r²SCAN single point with Berry-phase polarisation, 4 runs (11 atoms, 9×9×9 k-mesh): 12 to 29 s each on 16 vCPUs (Intel Xeon), summing to 92 s.", "Together these used 38 vCPU-minutes and 5 s of an H100."]}}